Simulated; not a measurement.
{"material": "amorphous SiO₂/largely crystalline HfO₂ with an oxide layer of 50% Ca and 50% Dy", "family": "dipole layers between amorphous silica and largely crystalline hafnia", "design": {"dopant": "Ca", "codopant": "Dy", "share": 50}, "added_cations_1e14_per_cm2": {"Ca": 3.63, "Dy": 3.63}, "method": "Learned potentials made this structure. NEP89 quenched the two films, and PET-MAD relaxed them, and then, with every mass set to 25 u, melted the middle of the stack at 5000 K, held it at 3200 K for 4.5 ps, cooled it to 1400 K in 9 ps and then to 100 K, and relaxed it. r²SCAN in our DFT code at 500 eV (PAW, Γ point, dipole correction) then relaxed it for up to 12 steps, towards 0.12 eV/Å. Atoms tagged 0 stayed where the potentials put them, and those tagged 2 moved as one body. The undoped stacks' and crystalline oxides' values were calculated beforehand in our DFT code, with the same PAW files. A threshold shift is the vacuum step of a blank, which is the same stack with a layer of HfO₂, less this stack's. The learned potential is poor for open 4f shells, so it melted Y in place of Dy, and only the DFT relaxation tells the two apart. There Dy is trivalent, with its 4f electrons held in the core, so their levels are left out of the gap.", "check_against_measurements": "This method missed its check: for six elements, differences between mean shifts were 0.32 V off, where 0.25 was allowed and predicting no change gives 0.44. That supports a large change's direction, and not its size. The other quantities are unchecked. No measured shift was compared for Ca. Measured with Dy alone, in other stacks: about −0.25 V from a 1 nm cap, of which an unknown share reached the interface (Van Elshocht et al., Journal of Vacuum Science and Technology B 27, 209, 2009).", "limits": "There is no silicon channel, gate metal or fixed charge, and the layer was put at the interface by hand. The potentials have no explicit long-range electrostatics. PET-MAD's energies favour large dipoles more than r²SCAN's do, so it probably exaggerates differences between layers. The slab's free faces can set its gap. The melt's height is fixed by an assumed volume for each oxide, which the added thickness mostly repeats.", "note": "This is one small glass. Its step scatters from glass to glass by 0.6 to 1.2 V, depending on the layer, so only the mean of many is a prediction. A state's shares are as our DFT code divides it among the atoms, and another division would give other shares.", "caution": "Some of these results are doubtful; see the notes after them.", "zero_of_the_shifts": "The blank only adds HfO₂ to HfO₂, which should shift nothing, yet its vacuum step lies 0.26 ± 0.05 V from that of the stack with no layer, for an unknown cause. So the zero of these shifts is unsure by about that much, and those from the blank were mostly more negative than the measured ones.", "threshold_shift_of_all_cells_V": {"mean": -0.68, "standard_error": 0.082, "cells": 128, "mean_from_the_stack_with_no_layer": -0.415}, "r2SCAN": {"vacuum_step_hafnia_less_silica_eV": -0.484, "slab_gap_eV": 3.673, "highest_filled_state_shares": {"O": 0.93, "Si": 0.0, "Hf": 0.06, "Dy": 0.0, "Ca": 0.0}, "lowest_empty_state_shares": {"O": 0.57, "Si": 0.03, "Hf": 0.13, "Dy": 0.22, "Ca": 0.05}, "threshold_shift_V": -1.16, "largest_force_left_eV_per_angstrom": 0.115, "dopants": {"Ca": {"effective_coordination_number": 5.91, "oxygen_bond_angstrom": 2.417, "share_of_its_oxygens_on_Si": 0.44, "share_of_its_oxygens_on_Hf": 0.6}, "Dy": {"effective_coordination_number": 5.24, "oxygen_bond_angstrom": 2.272, "share_of_its_oxygens_on_Si": 0.5, "share_of_its_oxygens_on_Hf": 0.64}}, "Si_O_Si_bridges": 42, "oxygens_on_one_Si": 12, "O_O_bonds": 0}, "structure_from_the_learned_potentials": {"cell_angstrom": [10.5, 10.5, 29.0], "elements": "O O O O O O Si Si Si O O O Si O Si Si Si Si O O O O O Si O O O Si O O Si O O O Si O O O Si O O Si O O O O O Si Si O Si O O O O O Si O O Si O Si O Si Si Si O O Si O O O O Hf Hf O Hf Hf O O Hf O O O Hf O O O O O O O Hf O Hf O O O O O Hf Hf O O O Hf Hf Hf O Hf O Hf O O O Hf O Hf O O O O O Hf O O O O O Hf O O Hf O Hf O O O Hf O O Hf Hf O O Dy O Ca O O O Dy O Dy Ca Ca O O Ca Dy O O", "tags": "110011000000110100011000011101011011011011000001000010111000010101010111122221121222212121222121212221222112111121121212212111122212111111112212111111111111111111", "positions_angstrom": [[10.101, 6.2, 12.896], [3.188, 5.737, 11.051], [2.245, 6.961, 6.189], [9.739, 0.756, 5.402], [0.06, 1.25, 10.842], [6.546, 10.143, 10.643], [4.377, 3.445, 6.97], [8.325, 4.834, 6.75], [2.793, 5.748, 7.117], [3.972, 4.904, 6.338], [1.731, 2.239, 9.04], [9.006, 8.667, 5.73], [3.722, 0.674, 11.704], [4.787, 1.439, 12.605], [6.05, 4.673, 8.978], [7.555, 0.153, 11.794], [5.438, 9.182, 6.806], [8.047, 7.608, 6.527], [8.058, 1.578, 7.173], [2.517, 1.778, 11.561], [4.279, 8.008, 10.709], [2.16, 9.079, 7.939], [0.265, 2.458, 6.979], [9.608, 6.411, 8.761], [4.755, 3.789, 8.53], [6.917, 3.799, 10.079], [2.256, 7.577, 13.04], [10.463, 10.212, 11.253], [3.973, 8.956, 6.131], [7.58, 6.845, 12.275], [6.451, 1.424, 7.051], [8.669, 4.307, 12.023], [4.43, 3.554, 14.626], [10.213, 9.863, 7.609], [8.83, 6.0, 11.851], [0.837, 3.678, 11.239], [1.187, 9.284, 5.532], [5.531, 5.978, 9.726], [4.814, 5.14, 14.724], [9.506, 5.06, 7.863], [9.357, 6.169, 10.322], [2.896, 6.138, 12.622], [5.422, 9.258, 8.45], [1.712, 4.614, 7.589], [3.032, 2.526, 6.856], [6.487, 8.022, 6.4], [5.645, 2.652, 6.338], [4.046, 6.68, 9.913], [9.346, 2.083, 6.313], [3.34, 6.514, 8.43], [2.411, 8.58, 6.404], [6.914, 4.845, 7.597], [8.273, 0.521, 15.343], [8.411, 7.38, 8.136], [0.649, 9.346, 10.106], [6.941, 10.178, 13.218], [1.26, 2.314, 10.596], [0.404, 7.352, 8.533], [8.251, 6.157, 5.814], [1.647, 2.975, 7.611], [6.047, 0.08, 6.247], [2.082, 9.194, 13.245], [5.942, 1.275, 8.584], [7.365, 3.396, 11.588], [10.173, 9.781, 5.988], [5.491, 10.489, 9.462], [8.738, 3.546, 5.829], [4.108, 0.372, 10.179], [0.667, 8.96, 8.553], [8.927, 9.869, 11.5], [0.739, 9.872, 12.641], [6.234, 3.59, 12.681], [3.359, 9.829, 12.512], [1.954, 4.629, 22.066], [8.952, 4.623, 22.072], [0.203, 0.488, 21.774], [0.208, 7.213, 23.167], [7.467, 3.139, 19.303], [1.904, 9.712, 19.818], [7.206, 5.738, 21.787], [7.716, 5.378, 16.335], [7.206, 0.489, 21.781], [5.457, 6.069, 23.598], [0.187, 3.21, 21.583], [3.704, 1.96, 23.167], [8.366, 7.27, 15.945], [1.953, 0.82, 23.584], [3.504, 4.089, 17.808], [5.451, 3.257, 23.551], [0.216, 0.379, 17.071], [1.963, 8.513, 23.53], [3.722, 8.462, 21.578], [0.199, 1.961, 23.166], [1.281, 6.828, 15.763], [3.713, 7.215, 23.166], [2.164, 4.895, 13.283], [8.958, 8.51, 23.544], [5.062, 7.114, 19.725], [1.959, 6.073, 23.59], [1.946, 3.259, 23.533], [5.458, 9.874, 22.062], [0.187, 0.337, 19.131], [8.954, 0.815, 23.592], [3.707, 0.489, 21.772], [5.463, 8.511, 23.542], [4.846, 5.711, 18.438], [10.254, 0.149, 15.142], [5.457, 4.624, 22.074], [3.961, 9.353, 17.551], [3.375, 2.92, 19.538], [2.071, 4.486, 19.987], [3.611, 8.557, 19.404], [5.449, 0.814, 23.589], [10.487, 1.95, 14.393], [3.059, 6.876, 18.077], [7.202, 1.961, 23.174], [5.445, 4.142, 19.692], [8.954, 9.874, 22.064], [1.688, 3.65, 15.867], [8.961, 6.067, 23.596], [3.712, 3.21, 21.585], [9.521, 8.858, 14.535], [3.71, 5.737, 21.782], [7.397, 9.082, 15.376], [6.61, 6.219, 17.774], [3.935, 1.553, 18.224], [1.537, 2.04, 19.382], [8.945, 3.258, 23.549], [7.2, 3.208, 21.588], [1.956, 9.879, 22.058], [8.899, 4.508, 19.998], [0.204, 5.735, 21.781], [5.53, 0.26, 17.882], [5.286, 1.104, 15.932], [0.204, 3.692, 19.561], [0.28, 4.749, 17.862], [2.006, 9.539, 14.819], [6.692, 1.44, 18.926], [1.934, 5.307, 16.949], [5.27, 9.74, 19.774], [0.202, 8.46, 21.581], [7.21, 7.215, 23.173], [10.047, 6.92, 14.798], [7.212, 8.459, 21.583], [6.925, 9.385, 17.261], [3.567, 8.128, 15.891], [9.465, 4.943, 15.238], [7.189, 8.245, 19.318], [7.802, 3.677, 17.372], [4.036, 5.876, 15.952], [4.427, 6.01, 13.33], [6.315, 1.74, 14.157], [9.163, 9.854, 19.844], [3.44, 2.381, 16.25], [9.956, 2.939, 16.552], [4.008, 3.578, 12.241], [9.494, 2.156, 18.961], [5.556, 8.435, 14.865], [5.742, 8.052, 12.44], [0.226, 3.9, 13.317], [7.772, 1.784, 11.792], [6.396, 5.181, 14.956]]}, "structure_after_r2SCAN": {"cell_angstrom": [10.5, 10.5, 29.0], "elements": "O O O O O O Si Si Si O O O Si O Si Si Si Si O O O O O Si O O O Si O O Si O O O Si O O O Si O O Si O O O O O Si Si O Si O O O O O Si O O Si O Si O Si Si Si O O Si O O O O Hf Hf O Hf Hf O O Hf O O O Hf O O O O O O O Hf O Hf O O O O O Hf Hf O O O Hf Hf Hf O Hf O Hf O O O Hf O Hf O O O O O Hf O O O O O Hf O O Hf O Hf O O O Hf O O Hf Hf O O Dy O Ca O O O Dy O Dy Ca Ca O O Ca Dy O O", "tags": "110011000000110100011000011101011011011011000001000010111000010101010111122221121222212121222121212221222112111121121212212111122212111111112212111111111111111111", "positions_angstrom": [[10.064, 6.364, 12.795], [3.113, 5.832, 10.962], [2.245, 6.961, 6.189], [9.739, 0.756, 5.402], [-0.059, 1.346, 10.698], [6.432, 10.21, 10.669], [4.377, 3.445, 6.97], [8.325, 4.834, 6.75], [2.793, 5.748, 7.117], [3.972, 4.904, 6.338], [1.731, 2.239, 9.04], [9.006, 8.667, 5.73], [3.646, 0.784, 11.627], [4.728, 1.582, 12.468], [6.05, 4.673, 8.978], [7.458, 0.261, 11.785], [5.438, 9.182, 6.806], [8.047, 7.608, 6.527], [8.058, 1.578, 7.173], [2.41, 1.849, 11.535], [4.272, 8.069, 10.652], [2.16, 9.079, 7.939], [0.265, 2.458, 6.979], [9.608, 6.411, 8.761], [4.755, 3.789, 8.53], [6.95, 3.822, 10.041], [2.112, 7.75, 12.88], [10.348, 10.325, 11.159], [3.973, 8.956, 6.131], [7.542, 6.98, 12.267], [6.451, 1.424, 7.051], [8.601, 4.421, 12.041], [4.275, 3.788, 14.501], [10.213, 9.863, 7.609], [8.761, 6.1, 11.826], [0.763, 3.77, 11.189], [1.187, 9.284, 5.532], [5.516, 5.976, 9.726], [4.653, 5.372, 14.603], [9.506, 5.06, 7.863], [9.285, 6.196, 10.298], [2.797, 6.323, 12.502], [5.422, 9.258, 8.45], [1.712, 4.614, 7.589], [3.032, 2.526, 6.856], [6.487, 8.022, 6.4], [5.645, 2.652, 6.338], [4.05, 6.722, 9.885], [9.346, 2.083, 6.313], [3.34, 6.514, 8.43], [2.411, 8.58, 6.404], [6.914, 4.845, 7.597], [8.102, 0.798, 15.232], [8.411, 7.38, 8.136], [0.57, 9.386, 10.088], [6.829, 10.301, 13.198], [1.171, 2.394, 10.566], [0.404, 7.352, 8.533], [8.251, 6.157, 5.814], [1.647, 2.975, 7.611], [6.047, 0.08, 6.247], [1.962, 9.358, 13.145], [5.942, 1.275, 8.584], [7.323, 3.494, 11.583], [10.173, 9.781, 5.988], [5.42, 10.508, 9.448], [8.738, 3.546, 5.829], [4.015, 0.432, 10.102], [0.667, 8.96, 8.553], [8.819, 9.98, 11.438], [0.635, 10.068, 12.552], [6.144, 3.736, 12.612], [3.285, 9.955, 12.459], [1.669, 4.966, 21.835], [8.666, 4.96, 21.841], [-0.083, 0.825, 21.544], [-0.078, 7.55, 22.936], [7.178, 3.445, 19.104], [1.632, 10.027, 19.605], [6.92, 6.076, 21.556], [7.526, 5.631, 16.2], [6.92, 0.826, 21.55], [5.171, 6.406, 23.368], [-0.099, 3.547, 21.352], [3.418, 2.297, 22.936], [8.192, 7.53, 15.857], [1.667, 1.157, 23.353], [3.235, 4.345, 17.584], [5.166, 3.594, 23.321], [0.013, 0.657, 16.904], [1.677, 8.85, 23.3], [3.436, 8.799, 21.348], [-0.087, 2.298, 22.935], [1.066, 7.059, 15.571], [3.427, 7.552, 22.936], [2.119, 5.067, 13.182], [8.673, 8.847, 23.313], [4.792, 7.412, 19.495], [1.673, 6.41, 23.359], [1.66, 3.597, 23.302], [5.172, 10.212, 21.832], [-0.08, 0.643, 18.961], [8.669, 1.152, 23.361], [3.421, 0.826, 21.542], [5.177, 8.848, 23.311], [4.588, 6.001, 18.216], [10.077, 0.357, 14.991], [5.172, 4.961, 21.844], [3.728, 9.635, 17.368], [3.089, 3.22, 19.334], [1.79, 4.815, 19.736], [3.332, 8.845, 19.196], [5.163, 1.152, 23.359], [10.333, 2.13, 14.236], [2.79, 7.162, 17.849], [6.916, 2.298, 22.943], [5.164, 4.445, 19.471], [8.668, 10.211, 21.834], [1.428, 3.92, 15.611], [8.675, 6.404, 23.365], [3.426, 3.548, 21.355], [9.325, 9.086, 14.385], [3.424, 6.074, 21.551], [7.217, 9.307, 15.281], [6.377, 6.466, 17.605], [3.679, 1.84, 18.046], [1.261, 2.357, 19.177], [8.659, 3.595, 23.319], [6.914, 3.545, 21.358], [1.67, 10.216, 21.828], [8.615, 4.836, 19.757], [-0.082, 6.073, 21.55], [5.276, 0.546, 17.736], [5.038, 1.351, 15.779], [-0.083, 4.003, 19.338], [-0.022, 5.01, 17.608], [1.857, 9.712, 14.709], [6.416, 1.742, 18.782], [1.668, 5.548, 16.77], [4.988, 10.04, 19.587], [-0.084, 8.797, 21.35], [6.924, 7.552, 22.943], [9.834, 7.142, 14.652], [6.926, 8.796, 21.353], [6.696, 9.683, 17.129], [3.386, 8.349, 15.759], [9.239, 5.175, 15.07], [6.944, 8.502, 19.128], [7.516, 3.88, 17.142], [3.864, 6.106, 15.818], [4.318, 6.247, 13.212], [6.194, 1.919, 14.09], [8.88, 10.17, 19.63], [3.196, 2.632, 16.069], [9.657, 3.116, 16.388], [3.91, 3.726, 12.138], [9.217, 2.455, 18.751], [5.411, 8.602, 14.781], [5.685, 8.176, 12.403], [0.195, 4.104, 13.311], [7.696, 1.885, 11.8], [6.233, 5.442, 14.809]]}, "notes_on_the_results": {"known_limit": "Where our DFT code holds a lanthanide's 4f shell in the core, it uses pslibrary's PAW files with an added f projector. That projector was set by agreement with VASP, so a repeat in VASP isn't wholly independent. "}, "run_times": ["melt and quench of 2 cells with the learned potential PET-MAD, 64 runs (162 atoms): 2,986 to 5,353 s each on 4 vCPUs (AMD EPYC, Intel Xeon).", "r²SCAN relaxation in our DFT code, 128 runs (162 atoms): 137 to 1,012 s each on 16 vCPUs (AMD EPYC, Intel Xeon).", "HSE06 single point in our DFT code, 4 runs (162 atoms): 480 to 729 s each on 16 vCPUs (AMD EPYC)."]}